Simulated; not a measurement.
{"formula": "V12PdSi3", "space_group": "Pmmm", "property": "Bader charges", "method": {"name": "r²SCAN, with Bader's analysis of the density", "program": "our DFT code", "known_error": "In our tests on over 100 crystals, our DFT code's and VASP's mean charges of an element differed by 0.01 e in the median, and by about 0.3 e at most, in perchlorates, where our DFT code's match a calculation with all the electrons."}, "notes": ["Sites are numbered by element in the order of the structure's list, and are given only where an element's atoms differ by 0.05 e or more.", "A Bader charge is not an oxidation state: in a salt it's usually smaller, and in an alloy it also counts how the atoms share the space.", "Our own script averages the atoms' charges, and gives any maximum of the density on a bond between two like atoms of a non-metal or metalloid to those atoms.", "Electrons between the atoms, as in an electride, count as an atom's unless the density has a maximum there."], "caution": "The crystal's structure or ground state is in some doubt; see the notes after the results.", "structure": {"cell": {"a": 4.702, "b": 4.707, "c": 9.398}, "sites": [["V", "2m", 0, 0.2467, 0], ["V", "2n", 0, 0.25, 0.5], ["V", "2s", 0.5, 0, 0.1213], ["V", "2s", 0.5, 0, 0.3695], ["V", "4x", 0.2461, 0.5, 0.2553], ["Pd", "1f", 0.5, 0.5, 0], ["Si", "1h", 0.5, 0.5, 0.5], ["Si", "2q", 0, 0, 0.2521]], "relaxed_in": "r²SCAN", "starting_structure": "a calculated one from the Alexandria database"}, "values": {"mean_charges_e": {"V": 0.52, "Pd": -1.85, "Si": -1.48}, "charges_of_unlike_sites_e": {"V1": 0.53, "V2": 0.53, "V3": 0.56, "V4": 0.48, "V5": 0.52}, "mean_basin_volumes_Å3": {"V": 11.3, "Pd": 19.5, "Si": 17.7}}, "ground_state": {"method": "r²SCAN", "program": "our DFT code", "energy_above_hull_meV_per_atom": 9, "magnetic_order": "antiferromagnetic", "kind_of_order_is_decided_in_this_method": false}, "notes_on_the_results": {"notes": ["The remaining notes are on the crystal's structure and ground state.", "The magnetic order is undecided, since the lowest states are too close to rank with confidence. DFT often gives a metal weak moments that the real one lacks, so this one's may not be real."]}, "run_times": {"this_property": ["Our DFT code, r²SCAN single point with Bader charges (16 atoms, 448 k-points, spin-polarised): 3.8 min on 16 vCPUs (AMD EPYC)."]}}